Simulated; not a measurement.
{"material": "amorphous B₄₉H₃₀N₂₁ at 2.272 g/cm³", "nominal_atomic_percent": {"B": 49.0, "H": 30.0, "N": 21.0}, "how_its_cells_were_made": "Learned potentials (NEPs) cooled 6 melts of about 127 atoms (starting temperature 3300 to 4000 K) at 7.1 to 35 K/ps, at the stated density. Of several coolings of each, the amorphous one of lowest energy was annealed by the learned potential PET-MAD. The amorphous ones were 5 from NEP89. VASP, in r²SCAN+rVV10 without spin, then relaxed each glass's atoms at 0 K. Springs hindered gas molecules from forming while it was hot. The density is an input. So fast a quench leaves far more dangling bonds than a real film has, and the composition may really crystallise or unmix.", "remarks": ["Some of these results are doubtful; see the notes after them."], "cell": "Number 4 of 5. One cell's values scatter about the glass's.", "atoms_in_the_cell": {"B": 63, "H": 38, "N": 27}, "structure": {"method": "A learned potential's quench, last relaxed in r²SCAN+rVV10 by our DFT code.", "cubic_cell_side_angstrom": 9.291, "positions_angstrom": {"B": [[3.89, 1.5, 4.79], [3.77, 2.42, 9.29], [1.49, 3.38, 9.15], [5.99, 8.16, 2.34], [5.34, 7.88, 8.67], [6.06, 4.14, 4.91], [1.32, 5.56, 4.43], [2.98, 0.07, 4.81], [3.4, 0.24, 3.14], [3.29, 7.78, 3.77], [6.72, 9.15, 3.58], [7.95, 6.55, 3.75], [5.04, 6.81, 2.9], [6.0, 8.5, 5.18], [0.69, 1.26, 5.08], [4.85, 5.51, 5.42], [0.15, 6.8, 4.73], [0.87, 6.87, 1.98], [7.64, 6.86, 8.65], [7.68, 4.34, 5.7], [6.35, 5.26, 6.23], [0.55, 2.59, 2.96], [3.64, 3.79, 8.2], [8.75, 5.14, 4.59], [6.43, 7.39, 3.82], [8.5, 6.45, 2.1], [4.54, 0.24, 5.68], [0.5, 4.3, 3.35], [7.46, 4.6, 7.68], [5.08, 5.15, 2.22], [4.86, 6.95, 4.58], [1.15, 3.74, 4.96], [4.63, 4.96, 3.9], [3.54, 4.32, 5.21], [5.27, 0.52, 2.71], [5.66, 5.39, 8.75], [1.7, 4.91, 6.95], [6.27, 2.86, 8.89], [2.34, 2.5, 6.62], [4.74, 4.73, 6.83], [9.21, 7.76, 3.24], [8.27, 4.96, 2.91], [7.34, 2.07, 7.01], [4.27, 8.32, 2.3], [5.64, 0.95, 4.47], [3.91, 7.99, 5.42], [5.07, 0.85, 9.23], [3.03, 8.96, 8.44], [7.46, 9.2, 8.42], [1.82, 2.03, 1.97], [5.52, 3.63, 3.18], [5.02, 3.09, 6.36], [4.65, 2.14, 3.25], [0.59, 8.14, 8.91], [0.04, 1.96, 1.32], [7.9, 0.45, 6.34], [1.66, 7.06, 3.57], [0.38, 5.15, 1.81], [1.74, 5.51, 2.75], [8.47, 0.15, 3.12], [5.7, 2.09, 1.91], [5.82, 2.61, 4.55], [3.39, 6.43, 8.09]], "H": [[2.79, 5.13, 2.42], [9.06, 3.25, 6.86], [6.63, 8.06, 1.38], [1.92, 2.48, 3.16], [5.52, 1.33, 7.33], [7.28, 2.31, 9.21], [1.29, 5.43, 0.04], [9.09, 1.97, 8.49], [2.93, 3.74, 1.42], [6.19, 5.18, 1.79], [6.87, 2.17, 2.1], [0.13, 7.29, 5.82], [9.04, 6.04, 7.43], [7.35, 1.49, 5.75], [7.6, 0.83, 1.3], [1.63, 7.01, 7.28], [3.75, 8.22, 1.26], [2.48, 0.21, 1.28], [9.17, 4.83, 9.09], [8.84, 9.13, 1.04], [8.28, 2.02, 4.14], [6.67, 6.35, 5.93], [1.14, 8.54, 5.18], [1.31, 0.0, 7.23], [4.26, 4.9, 1.39], [7.75, 6.66, 1.23], [7.47, 4.17, 2.59], [3.59, 2.58, 2.94], [4.5, 0.48, 6.82], [3.25, 7.54, 6.26], [2.26, 7.54, 0.63], [8.56, 2.84, 1.58], [0.53, 4.83, 6.86], [1.44, 0.04, 2.54], [1.16, 1.32, 8.9], [8.95, 0.46, 5.7], [7.61, 7.71, 6.22], [2.44, 1.47, 7.15]], "N": [[3.89, 7.75, 8.44], [2.57, 2.91, 0.94], [6.54, 4.28, 8.8], [6.01, 9.17, 8.81], [8.38, 8.11, 8.73], [8.56, 0.64, 1.6], [2.13, 6.18, 7.56], [4.24, 5.2, 8.26], [1.59, 0.15, 5.21], [2.24, 0.6, 2.18], [1.14, 2.53, 5.65], [5.22, 2.24, 0.51], [6.17, 6.73, 8.75], [7.04, 8.55, 6.22], [8.3, 5.75, 8.05], [3.67, 0.86, 8.95], [0.59, 2.15, 9.17], [2.23, 3.69, 7.73], [1.56, 8.9, 8.14], [8.06, 3.4, 6.85], [0.73, 4.64, 0.39], [1.25, 7.51, 0.72], [8.06, 1.0, 7.7], [5.9, 2.28, 7.31], [2.12, 4.76, 5.42], [3.63, 2.76, 5.7], [9.12, 1.52, 3.82]]}}, "density": {"method": "It's an input.", "g_per_cm3": 2.27}, "pressure": {"method": "The static pressure at that density, in r²SCAN+rVV10 by our DFT code.", "known_error": "It was within 1.5 GPa of VASP's in 19 films. It depends on the quench, and isn't a prediction of a deposited film's stress.", "gpa": 7.7}, "thermal_conductivity": {"method": "Calculated by the harmonic theory of Allen and Feldman, in r²SCAN+rVV10 without spin, by our plane-wave PAW DFT code. That relaxed the cell's atoms again at its volume, to 0.003 eV/Å, and found its force constants by perturbation theory, at 500 eV and the k-point (¼, ¼, ¼). They were interpolated to 4×4×4 wavevectors, with the long-ranged forces of the Born charges. A mode's diffusivity sums its couplings to the others by the heat flux, and we gave that sum's delta function a Gaussian's standard deviation of 2.1 meV, which is four spacings of the lower half of the modes. The modes have Bose–Einstein statistics, and the structure is frozen at every temperature. Anharmonicity, the long free paths of sound waves, any electrons' heat and a film's interfaces are left out.", "known_error": "It failed its check, and can read far too low. For 17 films of silicon nitride, silicon and carbon at room temperature, it gave a median 0.7 of the measured value, and 0.4 to 1.0 for eight in ten. It told them apart no better than one constant does. Hydrogenated silicon came out at a third of the measured value, and a bulk diamond-like carbon at under a tenth. Three carbon films read 0.8 to 1.5 at room temperature, and 0.4 to 0.9 at 100 K.", "cautions": ["Some of these results are doubtful; see the notes after them."], "at_300_k_w_per_m_k": 1.38, "along_x_y_and_z_at_300_k_w_per_m_k": [1.32, 1.81, 1.02], "by_temperature_w_per_m_k": {"100 K": 0.448, "150 K": 0.745, "200 K": 1.0, "250 K": 1.21, "300 K": 1.38, "400 K": 1.62, "500 K": 1.78, "600 K": 1.88}, "notes_on_the_results": {"cautions": ["In this cell, halving or doubling the Gaussian changes the value at 300 K by 12%.", "In this cell, halving or doubling the Gaussian changes the value at 100 K by 32%."]}}, "dielectric_response": {"method": "Perturbation theory in r²SCAN+rVV10 by our DFT code, on a shifted 2×2×2 mesh, with the ions' part from the harmonic modes at Γ. One soft mode can dominate that part in a cell.", "known_error": "These weren't checked against measurements, and defect levels in a quenched cell's gap can inflate them. In 16 cells the electronic constant was a median 7% above that of a method in VASP, and the static one 11%.", "electronic_dielectric_constant": 6.11, "static_dielectric_constant": 10.3, "mean_born_charges_e": {"B": 0.8, "H": 0.09, "N": -1.99}}, "notes_on_the_results": {"remarks": ["1 of the 6 melts ended with crystallites or stacked layers, and is left out."]}, "run_times": ["r²SCAN+rVV10 relaxation, perturbation theory with a field and Allen–Feldman sums in our DFT code (128 atoms): 424 s on 16 vCPUs (AMD EPYC)."]}